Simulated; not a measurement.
{"formula": "Sr3Mg2Pd4", "space_group": "C2/m", "property": "optical response and colour of a metal", "method": {"name": "r²SCAN", "program": "dft", "known_error": "In our tests on 21 metals, its reflectance near 633 nm missed the measured one by 4 percentage points in the median, but by 19 to 28 in copper, TiN and AuAl₂, and in an earlier test by 38 in VN."}, "notes": ["The spectrum is that of independent particles, without local fields or spin–orbit coupling. The free electrons' damping isn't calculated, but taken as 0.1 eV. The transitions between bands are smeared by 0.1 eV, and their lifetimes, which would smooth peaks and dips, are left out.", "A reflectance is a flat surface's at normal incidence, and the colour is that of its mirror reflection in daylight. They and ε are means over polarisations. The film is free-standing and has that mean ε, and the sunlight is AM1.5G. The sphere is far smaller than the wavelength, and a value for a range is a mean over photon energy.", "The lowest plasmon is taken as the first energy at which ε₁ rises through zero with an ε₂ under 2, or under 5 if that zero is sharp. The strongest peak of energy loss can lie far higher."], "structure": {"cell": {"a": 11.125, "b": 4.459, "c": 9.077, "beta": 99.75}, "sites": [["Sr", "2a", 0, 0, 0], ["Sr", "4i", 0.3769, 0, 0.6171], ["Mg", "4i", 0.321, 0, 0.2106], ["Pd", "4i", 0.0896, 0, 0.6335], ["Pd", "4i", 0.2697, 0, 0.9099]], "relaxed_in": "r²SCAN", "starting_structure": "a calculated one from the Alexandria database"}, "values": {"unscreened_plasma_energy_of_free_electrons_eV": 4.1, "least_unscreened_plasma_energy_over_polarisations_eV": 3.39, "polarisation_of_plasmon_and_onset": "in the direction in which the crystal conducts best", "lowest_plasmon_eV": 6.35, "interband_onset_eV": null, "reflectance_percent": {"450 nm": 43, "550 nm": 48, "633 nm": 56, "650 nm": 57}, "permittivity_at_633_nm": {"ε1": -4.6, "ε2": 8.0}, "interband_ε2": {"0.5 eV": 73, "0.75 eV": 36, "1 eV": 21, "1.25 eV": 14, "1.5 eV": 9.9, "2 eV": 7.7, "3 eV": 6.3, "5 eV": 3.4}, "plasmonic_quality_−ε1/ε2_at_633_nm": 0.58, "colour_CIELAB": {"L*": 76, "a*": 3, "b*": 7, "C*": 8}, "sunlight_absorbed_by_an_opaque_piece_percent": 39, "daylight_through_a_10_nm_film_percent": 48, "width_of_hyperbolic_range_eV": 0.0, "absorption_of_a_small_sphere_in_water_um2_per_um3": {"400 to 700 nm": 33, "700 to 1350 nm": 7.6}, "mean_interband_ε2_from_800_to_2500_nm": 27}, "ground_state": {"method": "r²SCAN", "program": "dft", "energy_above_hull_meV_per_atom": 25, "magnetic_order": "none"}, "notes_on_the_results": {"notes": ["The free electrons' plasma energy is 4.10 eV (4.4 at 45° from c, 4.4 along b and 3.4 at 35° from a). The plasmon is given for light polarised in the direction in which the crystal conducts best. With the transitions between bands, the lowest plasmon lies at 6.35 eV, where that polarisation's ε₁ rises through zero and ε₂, with the free electrons' part, is 1.2.", "For light polarised in the direction in which the crystal conducts best, the ε₂ of the transitions between bands is already over 1 at 0.3 eV, the lowest energy that is looked at, so no onset is given. A clear window, in which it stays under 1 just above the plasmon, is looked for only where the plasmon lies under 5 eV.", "At 633 nm, by axis, ε is −8.0 + 8.0i at 29° from c, −6.8 + 6.4i along b and 0.98 + 9.5i at 19° from a. Depending on the polarisation, the reflectance runs from 40 to 65%, a contrast of 26 points by the unrounded values.", "The absorption of a small sphere of it in water has no strong, clear peak between 0.5 and 5 eV, but rises to 120 μm² per μm³ by 5 eV. The sphere's plasmon needs ε₁ near −3.5 and a small ε₂.", "From 1.66 eV to 4.01 eV, ε₁ is negative for one polarisation and positive for another, and that is the widest of several such stretches. But to count as hyperbolic it has to be larger in size than ε₂ in both, and no such range is 0.05 eV wide. Within that stretch it comes nearest at 2.92 eV, where ε is −3.5 + 5.9i at 41° from c and 2.2 + 6.7i at 31° from a."]}, "run_times": {"this_property": ["r²SCAN single point with independent-particle optics (9 atoms, 300 k-points, 159 bands, k·p interpolation between the k-points): 56 s on 16 vCPUs (AMD EPYC)."]}}